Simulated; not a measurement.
{"title": "SF₆ breaking its S–F bond, on bare Co(0001)", "sort": "an etchant's dissociation", "process": "chemical etching, by neutral molecules or atoms in a vacuum, with no ions, light or solvent", "equation": "the surface + SF₆(g) → F (on 3 Co) + SF₅ (on 2 Co), where S65–F67 and S65–F68 are stretched by over a fifth, where the SF₅ is held only through its F, with no bond from its S to the surface", "notation": "A star marks an atom that is bound to the rest of the solid, a dot a dangling bond, and (g) one molecule or atom in the gas.", "surface": "bare Co(0001).", "molecules": ["SF₆, sulfur hexafluoride"], "series": [{"series": "A molecule breaks one of its bonds on a bare surface (the surface: bare Co(0001))", "what_changes": "the etchant", "here": "SF₆"}, {"series": "A molecule breaks one of its bonds on a bare surface (the etchant: SF₆)", "what_changes": "the surface and its site", "here": "bare Co(0001)"}], "method": {"slab": "The slab was cut from the bulk crystal, with 4 atomic layers. The lowest 2 are held at the bulk's places. For this record DFT relaxed all but the 32 held atoms of the slab's 64 (Co₆₄), in a periodic cell of 9.85 by 9.85 Å at 120° (0.84 nm²) that is 25 Å high.", "dft": "Plane-wave PAW DFT, with a cutoff of 570 eV (around which the plane waves fade out), a 3×3 mesh of k-points shifted from Γ by 0.5 and 0.5 of a step, Gaussian smearing of 0.2 eV and a dipole correction. Each gas is one molecule in a box, at the same cutoff. Structures were converged on r²SCAN+rVV10's own forces, to 0.03 eV/Å unless a doubt says otherwise, by our optimiser, in which a learned potential only chooses the next point. Each energy is then a single point with a search for lower electronic states, magnetic ones included. That search keeps the metal's magnetic order.", "search": "Paths were searched with the potential PET-MAD (PET-MAD-S 1.6, learned from r²SCAN without spin), with D3(BJ) added. From 2 choices of reacting atoms it relaxed 94 poses with the bonds half made, tried to climb from 4 of them to saddles, and drove the bonds from 10 other starts, and found 7 paths, repeats included. The choices were of these sorts: with only F drawn to Co; with F drawn to Co and S to Co. 3 of the lowest paths were then tried in DFT. The record gives one that runs downhill from the gas if there is one, and otherwise the lowest, preferring those without side reactions. Each saddle has a negative curvature in DFT, and was followed down on both sides. A lower path, or another reaction altogether, may exist. Any barrier between the gas and the path's start wasn't searched for in DFT. Beside those counts, a second search from 22 new starts, with another learned potential, offered DFT no further path. The lowest product was sought from poses of the whole gas, and then by 526 relaxations in another learned potential, with the fragments set down at random sites or as in like cases' products. DFT relaxed 4 of the forms that those searches gave, and 1 more, built by rule from this or like cases' products. The times that are listed leave out those searches' runs on the potentials.", "zero_point_terms": "They are harmonic, from the vibrations of 8 atoms at and around the reacting bonds, with all the others held.", "warnings": "The optimiser's points go through the program's interface for dynamics, which can warn of a trajectory's energy whenever the search jumps to an unrelated structure. A real change of electronic state at a given structure shows against its single point, and is then listed as a doubt."}, "known_errors": ["This sort of step hasn't been checked against measurements. Where 17 saddles from the same search were set against experiments, mostly for small molecules on silicon and metals, r²SCAN+rVV10's energy from the gas was off by 0.38 eV on average (70% of their mean size), and too low in 16. In a related check of 14 measured bonds of H, O, Cl and I atoms to metals, r²SCAN+rVV10 overbound by a mean 12% (28% in the four with a halogen), where RPBE erred by 5%.", "In a random 44 steps with a whole barrier, a harder search from another seed moved that by a mean 0.04 eV (3%), and lowered no highest saddle by over 0.05 eV, but in two it found only a barrier 0.3 or 0.5 eV (5 or 48%) higher. Of eight with a partial or stray path, it lowered one by 1.05 eV (75% of those barriers' mean). Of 11 with no barrier, it gave a saddle in one. ", "Energies are electronic ones, extrapolated to no smearing, with no zero-point, thermal or entropy terms and no spin–orbit coupling. They hold for this slab and coverage, and the slab's size wasn't varied for this case."], "doubts": ["Some of these results are doubtful; see the notes after them."], "reacting_bonds": {"mechanism_searched": "One S–F bond parts. The halves were drawn towards open atoms of the surface, but are free to end anywhere, or to part further.", "site_and_mechanism": "with only F drawn to Co", "bonds_to_break": ["F66–S65"], "pairs_that_the_search_drew_together": ["Co49–F66"]}, "outcome": "One saddle was found on the path. The lowest product found in which three of the gas's bonds have parted is 3 F (each on 3 Co) + SF₃ (on 1 Co). DFT also met a lower product, in which more of the gas's bonds have parted, for a reaction energy of -6.39 eV in r²SCAN+rVV10. A separate search gave no usable product with just one of the gas's bonds parted.", "values": [{"quantity": "barrier", "definition": "The energy of the saddle less that of the path's start.", "eV": {"r²SCAN+rVV10": 0.37, "rev-vdW-DF2": 0.15, "RPBE": 0.5}, "agreement": "The slab's 2 methods with dispersion span 0.22 eV, or 59% of r²SCAN+rVV10's value.", "zero_point_term_to_add_eV": {"r²SCAN+rVV10": -0.13}}, {"quantity": "saddle's energy from the gas", "definition": "The energy of the saddle less that of the reactants apart. It's negative where the saddle lies below the gas's level.", "eV": {"r²SCAN+rVV10": 0.09, "rev-vdW-DF2": -0.03, "RPBE": 0.68}, "zero_point_term_to_add_eV": {"r²SCAN+rVV10": -0.13}}, {"quantity": "reverse barrier", "definition": "The energy of the saddle less that of the path's end.", "eV": {"r²SCAN+rVV10": 2.76, "rev-vdW-DF2": 2.52, "RPBE": 2.3}, "agreement": "The slab's 2 methods with dispersion span 0.24 eV, or 9% of r²SCAN+rVV10's value.", "zero_point_term_to_add_eV": {"r²SCAN+rVV10": 0.02}}, {"quantity": "largest rise", "definition": "Each method's own largest rise from one state to a later one, between the reactants and the products, among the states that it calculated. In r²SCAN+rVV10 it's from the path's start to the saddle.", "eV": {"r²SCAN+rVV10": 0.37, "rev-vdW-DF2": 0.15, "RPBE": 0.68}, "agreement": "The slab's 2 methods with dispersion span 0.22 eV, or 59% of r²SCAN+rVV10's value.", "zero_point_term_to_add_eV": {"r²SCAN+rVV10": -0.13}}, {"quantity": "adsorption energy", "definition": "The energy of the path's start less that of the reactants apart. It's negative where the gas binds, before it reacts. Only places near the reacting sites were searched.", "eV": {"r²SCAN+rVV10": -0.28, "rev-vdW-DF2": -0.18, "RPBE": 0.18}, "zero_point_term_to_add_eV": {"r²SCAN+rVV10": 0.0}}, {"quantity": "reaction energy", "definition": "The energy of the path's end less that of the reactants apart. It's negative where the step releases energy. The product is the minimum in which this path ends, and may not be the lowest.", "eV": {"r²SCAN+rVV10": -2.66, "rev-vdW-DF2": -2.55, "RPBE": -1.62}, "zero_point_term_to_add_eV": {"r²SCAN+rVV10": -0.16}}, {"quantity": "reaction energy to the lowest product found"}], "rate_constants": {"about": "log₁₀ of rates in s⁻¹ over one saddle at one site, by harmonic transition-state theory. Each takes its method's energies, and r²SCAN+rVV10's quantum vibrations of the atoms that the zero-point terms cover, with those under 50 cm⁻¹ raised to that. The spread is that of the methods with dispersion. It isn't the whole error, since tunnelling, other paths, anharmonic motion and the other atoms' entropy are left out. None is given where a barrier is too low for the theory, or from a molecule that the method binds by under 3kT. They haven't been checked against measurements, and aren't rates of growth or etching.", "tables": [{"of": "From the gas over the saddle. It's for a free site and an ideal gas at 1 Torr, and holds while adsorbed molecules mostly desorb again. None is given where they would mostly fill the site.", "rates": [{"celsius": 25, "log10_per_second": {"r²SCAN+rVV10": 2.5, "rev-vdW-DF2": 4.6, "RPBE": -7.4}, "spread_in_decades": 2.1}, {"celsius": 250, "log10_per_second": {"r²SCAN+rVV10": 3.1, "rev-vdW-DF2": 4.3, "RPBE": -2.5}, "spread_in_decades": 1.2}, {"celsius": 600, "log10_per_second": {"r²SCAN+rVV10": 3.7, "rev-vdW-DF2": 4.4, "RPBE": 0.3}, "spread_in_decades": 0.7}]}, {"of": "From the path's start over the saddle. The molecule can desorb instead, so this doesn't rank gases by how readily they react.", "rates": [{"celsius": 25, "log10_per_second": {"r²SCAN+rVV10": 8.6, "rev-vdW-DF2": null, "RPBE": null}}, {"celsius": 250, "log10_per_second": {"r²SCAN+rVV10": 10.8, "rev-vdW-DF2": null, "RPBE": null}}, {"celsius": 600, "log10_per_second": {"r²SCAN+rVV10": 12.0, "rev-vdW-DF2": null, "RPBE": null}}]}, {"of": "Backwards from the path's end over the saddle.", "rates": [{"celsius": 25, "log10_per_second": {"r²SCAN+rVV10": -34.9, "rev-vdW-DF2": -30.8, "RPBE": -27.1}, "spread_in_decades": 4.1}, {"celsius": 250, "log10_per_second": {"r²SCAN+rVV10": -14.7, "rev-vdW-DF2": -12.4, "RPBE": -10.3}, "spread_in_decades": 2.3}, {"celsius": 600, "log10_per_second": {"r²SCAN+rVV10": -4.0, "rev-vdW-DF2": -2.7, "RPBE": -1.4}, "spread_in_decades": 1.3}]}]}, "states": {"about": "All of these are r²SCAN+rVV10's, unless a key names another method. An atom's number is its place in the cell, and a bonded neighbour is any atom within about 1.3 times the sum of the covalent radii, which at a saddle can be a mere contact. Energies count from the surface before the step, with any arriving gas far away. An imaginary wavenumber is from DFT's curvature along a direction that the optimiser's model gave, so its size is a lower limit. Atoms' moments are Hirshfeld's. Where a molecule has no bound empty level, its LUMO is a state of its box. A d band's centre is taken from 10 eV below the Fermi level to 5 eV above. The dipole is the whole cell's, and is positive where its positive end is on top.", "in_order": [{"state": "the surface before the step", "is": "a minimum", "bonded_neighbours_Å": {"Co49": "9 Co at 2.39 to 2.46"}, "bader_charges_e": {"Co49": -0.02}, "moments_muB": {"cell": 114.56, "Co49": 1.8}, "work_function_eV": 5.11, "d_band_centres_from_the_fermi_level_eV": {"Co49": -1.72}, "cell's_moment_by_method_muB": {"r²SCAN+rVV10": 114.6, "rev-vdW-DF2": 106.6, "RPBE": 107.5}, "dipole_e_Å": 0.02}, {"state": "the arriving gas", "is": "a molecule of SF₆", "lengths_Å": {"F66–S65": 1.57}, "bonded_neighbours_Å": {"S65": "F67 1.57, F71 1.57, F69 1.57, F70 1.57, F66 1.57, F68 1.57", "F66": "S65 1.57"}, "bader_charges_e": {"S65": 4.15, "F66": -0.69}, "homo_lumo_gap_eV": {"r²SCAN+rVV10": 8.23}}, {"state": "the path's start", "is": "a minimum", "energy_eV": -0.28, "lengths_Å": {"F66–S65": 1.58, "Co49–F66": 3.11}, "bonded_neighbours_Å": {"Co49": "9 Co at 2.39 to 2.47", "S65": "F71 1.57, F69 1.57, F70 1.57, F68 1.58, F66 1.58, F67 1.58", "F66": "S65 1.58"}, "bader_charges_e": {"Co49": 0.01, "S65": 4.13, "F66": -0.71, "sum over the atoms from the gas": -0.07}, "moments_muB": {"cell": 114.56, "Co49": 1.81, "S65": 0.0, "F66": -0.01}, "work_function_eV": 4.92, "dipole_e_Å": 0.11}, {"state": "the saddle", "is": "a saddle", "energy_eV": 0.09, "lengths_Å": {"F66–S65": 1.72, "Co49–F66": 2.31}, "imaginary_wavenumber_per_cm": 402, "bonded_neighbours_Å": {"Co49": "9 Co at 2.40 to 2.50", "S65": "F71 1.58, F70 1.59, F69 1.59, F67 1.71, F68 1.71, F66 1.72", "F66": "S65 1.72"}, "bader_charges_e": {"Co49": 0.1, "S65": 3.36, "F66": -0.61, "sum over the atoms from the gas": -0.47}, "moments_muB": {"cell": 114.53, "Co49": 1.81, "S65": -0.09, "F66": -0.04}, "work_function_eV": 5.05, "dipole_e_Å": 0.05}, {"state": "the path's end", "is": "a minimum", "energy_eV": -2.66, "lengths_Å": {"F66–S65": 2.92, "Co49–F66": 2.06}, "bonded_neighbours_Å": {"Co49": "F66 2.06, 9 Co at 2.39 to 2.54", "S65": "F71 1.55, F69 1.59, F70 1.59, F67 2.06, F68 2.06", "F66": "Co61 2.04, Co50 2.04, Co49 2.06"}, "bader_charges_e": {"Co49": 0.2, "S65": 2.61, "F66": -0.72, "sum over the atoms from the gas": -1.49}, "moments_muB": {"cell": 115.58, "Co49": 1.91, "S65": -0.01, "F66": 0.1}, "work_function_eV": 5.29, "dipole_e_Å": -0.06, "other_bonds_since_the_reactants": "Co50–F66, Co52–F68, Co53–F67 and Co61–F66 formed"}]}, "structures": {"about": "Positions in Å of the reacting groups and the atoms that hold them, with the vacuum along +z. The minima and saddles are r²SCAN+rVV10's. The slab is periodic in its plane, so two bonded atoms may be printed a cell apart.", "the path's start": "Co49 1.22 0.72 11.99; Co50 0.00 2.85 11.99; Co52 2.46 -1.42 11.99; Co53 3.69 0.72 11.99; Co61 -1.24 0.71 11.99; S65 2.46 0.02 16.01; F66 1.34 0.65 15.09; F67 3.58 0.66 15.09; F68 2.47 -1.28 15.10; F69 2.46 1.31 16.90; F70 1.35 -0.63 16.92; F71 3.58 -0.62 16.91", "the saddle": "Co49 1.21 0.72 12.02; Co50 -0.01 2.86 11.98; Co52 2.46 -1.44 12.02; Co53 3.71 0.72 12.02; Co61 -1.25 0.71 11.98; S65 2.43 0.01 15.36; F66 1.24 0.70 14.33; F67 3.63 0.70 14.34; F68 2.44 -1.37 14.35; F69 2.43 1.33 16.24; F70 1.29 -0.64 16.24; F71 3.57 -0.63 16.25", "the path's end": "Co49 1.27 0.69 12.03; Co50 0.00 2.89 12.04; Co52 2.44 -1.46 12.09; Co53 3.72 0.75 12.09; Co61 -1.27 0.69 12.04; S65 2.17 0.17 14.94; F66 -0.02 1.43 13.46; F67 3.90 0.82 14.04; F68 2.47 -1.66 14.03; F69 2.07 1.56 15.70; F70 0.91 -0.43 15.70; F71 3.16 -0.41 15.98"}, "notes_on_the_results": {"doubts": ["Another proposed path, which might be lower, came to nothing in DFT. It reacted in another way first."]}, "run_times": ["search for the step's paths with the learned potential PET-MAD and D3(BJ) (71 atoms): 1,858 s on 16 vCPUs (AMD EPYC).", "starts for a second search with the learned potential PET-MAD and D3(BJ) (71 atoms): 235 s on 8 vCPUs (AMD EPYC).", "searches for saddles and their ends with a learned potential, and not DFT (71 atoms): 83 s on one shared H100.", "r²SCAN+rVV10 relaxation, with the learned potential PET-OMat choosing the steps (64 atoms): 1,861 s on 16 vCPUs (Intel Xeon).", "r²SCAN+rVV10 single point, with a search for lower electronic states, 10 runs (64 to 71 atoms): 570 to 1,372 s each on 16 vCPUs (AMD EPYC, AMD EPYC 9755, Intel Xeon, Intel Xeon 6975P-C).", "r²SCAN+rVV10 relaxation of a molecule in the DFT code, with the learned potential PET-MAD choosing the steps (7 atoms): 19 s on 8 vCPUs (AMD EPYC).", "r²SCAN+rVV10 single point of a molecule in the DFT code, with a search for lower electronic states (7 atoms): 17 s on 8 vCPUs (AMD EPYC).", "r²SCAN+rVV10 search for saddles and their ends in the DFT code, with the learned potential PET-MAD choosing the steps (71 atoms): 17,025 s on 16 vCPUs (AMD EPYC).", "r²SCAN+rVV10 relaxation, with the learned potential PET-MAD choosing the steps, 6 runs (71 atoms): 1,081 to 4,852 s each on 16 vCPUs (AMD EPYC 9755, Intel Xeon, Intel Xeon 6975P-C).", "rev-vdW-DF2 single point, with a search for lower electronic states, 2 runs (64 to 71 atoms): 252 to 336 s each on 16 vCPUs (AMD EPYC, Intel Xeon 6975P-C).", "RPBE single point, with a search for lower electronic states, 2 runs (64 to 71 atoms): 291 to 338 s each on 16 vCPUs (AMD EPYC, Intel Xeon 6975P-C).", "rev-vdW-DF2 single point of a molecule in the DFT code, with a search for lower electronic states (7 atoms): 13 s on 8 vCPUs (AMD EPYC).", "RPBE single point of a molecule in the DFT code, with a search for lower electronic states (7 atoms): 8 s on 8 vCPUs (AMD EPYC).", "rev-vdW-DF2 single points on 3 structures in the DFT code, with a search for lower electronic states (71 atoms): 895 s on 16 vCPUs (Intel Xeon).", "RPBE single points on 3 structures in the DFT code, with a search for lower electronic states (71 atoms): 639 s on 16 vCPUs (Intel Xeon).", "r²SCAN+rVV10 force constants by finite differences in the DFT code, 4 runs (64 to 71 atoms): 660 to 4,285 s each on 16 vCPUs (AMD EPYC, Intel Xeon).", "r²SCAN+rVV10 force constants by finite differences in the DFT code (7 atoms): 94 s on 8 vCPUs (AMD EPYC)."]}